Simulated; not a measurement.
{"formula": "Ag2Ni(BO3)2", "space_group": "C2/m", "property": "band gap", "method": {"name": "HSE06, without phonons or spin–orbit coupling", "program": "dft", "known_error": "In our tests on 44 magnetic insulators of 3d metals, HSE06 missed the measured gap, mostly an edge of absorption, by 0.7 eV on average, and was usually too wide."}, "notes": ["Whether the gap is direct is judged in the zone of the magnetic cell, which is twice as large as the crystal's primitive cell and folds its bands.", "HSE06 can hold up moments and open a false gap in a compound that is really a metal, as many with one d electron or a mixed valence are.", "The remaining notes are on the crystal's structure and ground state.", "r²SCAN+U can choose the wrong magnetic order, or give one to a crystal that really has none."], "values": {"band_gap_eV": 1.07, "gap_type": "indirect", "least_direct_gap_eV": 1.32, "sizes_of_the_largest_moments_within_atomic_spheres_μB": {"Ni": 1.79, "O": 0.23, "Ag": 0.2}}, "structure": {"cell": {"a": 8.589, "b": 5.08, "c": 6.161, "beta": 119.29}, "sites": [["Ag", "4i", 0.2089, 0, 0.6752], ["Ni", "2a", 0, 0, 0], ["B", "4i", 0.4414, 0, 0.2281], ["O", "4i", 0.2686, 0, 0.1645], ["O", "8j", 0.0348, 0.2693, 0.2668]], "relaxed_in": "r²SCAN+U (U = 2.4 eV on Ni)", "starting_structure": "a calculated one from the Open Quantum Materials Database"}, "ground_state": {"method": "r²SCAN+U", "program": "dft", "energy_above_hull_meV_per_atom": 143, "band_gap_eV": 0.25, "magnetic_order": "antiferromagnetic"}, "run_times": {"this_property": ["HSE06 single point with band energies, 3 runs (22 atoms, 36 k-points, spin-polarised): from 40 s (bands at 1 k-point) to 46 s (bands at 4 k-points) on 16 vCPUs, summing to 2.2 min."]}}